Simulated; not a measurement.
{"formula": "LiCuPdO4", "space_group": "Imma", "property": "refractive index and optical absorption", "method": {"name": "r²SCAN by independent particles, moved to HSE06's gap, without excitons, local fields, phonons or spin–orbit coupling", "program": "dft", "known_error": "We have no test on magnets, and in our tests on 54 other crystals with direct gaps over 1.2 eV, it missed the refractive index measured below the gap by 3% on average."}, "notes": ["The onsets share the error of HSE06's gap. In our tests on nine magnetic oxides of copper, HSE06's gap was always wider than the measured one, by 1.4 eV on average.", "The remaining notes are on the crystal's structure and ground state.", "r²SCAN can choose the wrong magnetic order, or give one to a crystal that really has none."], "caution": "Some of these results are doubtful; see the notes after them.", "structure": {"cell": {"a": 5.823, "b": 5.977, "c": 8.385}, "sites": [["Li", "4e", 0, 0.25, 0.6337], ["Cu", "4c", 0.25, 0.25, 0.25], ["Pd", "4a", 0, 0, 0], ["O", "8h", 0, 0.0255, 0.2377], ["O", "8i", 0.228, 0.25, 0.0126]], "relaxed_in": "r²SCAN", "starting_structure": "a calculated one from the Alexandria database"}, "values": {"refractive_index_at_long_wavelengths": 2.51, "electronic_permittivity": 6.29, "refractive_index_at_589_nm": 2.71, "refractive_index_at_589_nm_by_polarisation": {"along a": 2.7, "along b": 2.72, "along c": 2.72}, "birefringence_at_long_wavelengths": 0.054, "birefringence_at_589_nm": 0.019, "abbe_number": null, "onset_of_direct_absorption_at_1_per_μm_eV": 2.56, "onset_above_band_gap_eV": 0.23, "onset_of_direct_absorption_at_10_per_μm_eV": 3.3, "direct_absorption_at_589_nm_per_μm": 0, "efficiency_of_an_ideal_solar_cell_0.5_μm_thick_by_direct_absorption_percent": 8.8}, "ground_state": {"method": "r²SCAN", "program": "dft", "energy_above_hull_meV_per_atom": 0, "magnetic_order": "antiferromagnetic"}, "notes_on_the_results": {"notes": ["Every transition is moved up by 1.67 eV, which makes the least direct gap 2.52 eV, as in HSE06. The band gap in HSE06 is 2.33 eV, and without phonons nothing is absorbed between the two.", "The transition across r²SCAN's least direct gap is forbidden or nearly so: its Kane energy 2|p|²/m is under 0.01 eV. No transition at that point up to 3.0 eV higher has a mean Kane energy of 1 eV.", "Some polarisation reaches 1 per μm at 2.54 eV, and each has done so by 2.82 eV. But they don't all reach it at once until 3.07 eV. By axis, it is first reached at 2.54 eV along a, 2.81 eV along b and 2.64 eV along c.", "Up to 10 eV, the mean ε₂, smoothed by 0.1 eV, has peaks of 6.3 at 3.5 eV and 11 at 5.6 eV.", "The mean index rises by 0.2706 from 656 to 486 nm, for an Abbe number of 6.3, which doesn't count, since the crystal absorbs at or near those wavelengths.", "Sunlight (AM1.5G) offers 8.6 mA/cm² above the band gap of 2.33 eV, of which a film 500 nm thick on a mirror, with no reflection at its front, absorbs 4.7 by direct transitions. With only the radiative loss of a perfect absorber with that gap, a film's efficiency would be 8.8%. That is as uncertain as the absorption near the edge.", "The shift exceeds the gap that it corrects, so the strength of the absorption near the edge is uncertain. Where that absorption is strong, the index is uncertain too, even at long wavelengths. In a magnet one shift for all transitions is crude, and those within an ion's own shell, which colour many such crystals, are missing.", "The remaining notes are on the crystal's structure and ground state.", "Without a U, the gap in r²SCAN of a compound with moments on an open d shell can be several times too narrow."]}, "run_times": {"this_property": ["HSE06 single point with band energies (28 atoms, 24 k-points, bands at 6 k-points, spin-polarised): 1.9 min on 16 vCPUs (Intel Xeon).", "r²SCAN single point with independent-particle optics (28 atoms, 150 k-points, 75-point k-mesh for the optics, 218 bands, k·p interpolation between the k-points, spin-polarised): 2.6 min on 16 vCPUs (Intel Xeon).", "r²SCAN single point with independent-particle optics (28 atoms, 150 k-points, 1 k-point for the optics, 55 empty bands, spin-polarised): 83 s on 16 vCPUs (Intel Xeon).", "Together these used 95 vCPU-minutes."]}}